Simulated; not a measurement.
{"formula": "La5Mo2O12", "space_group": "P1", "property": "a calculation that gave no result", "of": {"calculation": "the dielectric response"}, "method": {"name": "the dielectric response, for the crystal as relaxed in r²SCAN+U (U = 2.7 eV on Mo)", "program": "dft"}, "notes": ["Perturbation theory here doesn't take r²SCAN+U with spin. So this calculation moves atoms for the vibrations and the Born charges, and takes the electronic permittivity from HSE06, or failing that from PBEsol. It also repeats the whole in PBEsol, for comparison.", "The remaining notes are on the crystal's structure and ground state.", "The gap in r²SCAN+U may be too narrow, but a U on Mo or W can also open a gap in a crystal that is really a metal.", "r²SCAN+U can choose the wrong magnetic order, or give one to a crystal that really has none.", "With a U, an order of the d orbitals can distort a crystal far more than it really does."], "caution": "The crystal's structure or ground state is in some doubt; see the notes after the results.", "structure": {"cell": {"a": 6.127, "b": 7.141, "c": 7.823, "alpha": 105.71, "beta": 90.06, "gamma": 115.33}, "sites": [["La", "1a", 0, 0, 0], ["La", "1a", 0.0043, 0.9998, 0.5273], ["La", "1a", 0.3819, 0.7656, 0.7167], ["La", "1a", 0.388, 0.7633, 0.1893], ["La", "1a", 0.6922, 0.3826, 0.8552], ["Mo", "1a", 0.4666, 0.3814, 0.359], ["Mo", "1a", 0.9382, 0.3821, 0.3531], ["O", "1a", 0.1005, 0.6964, 0.9384], ["O", "1a", 0.1214, 0.7045, 0.4385], ["O", "1a", 0.2001, 0.3802, 0.525], ["O", "1a", 0.2096, 0.3842, 0.1835], ["O", "1a", 0.2857, 0.0764, 0.2803], ["O", "1a", 0.2895, 0.0734, 0.7811], ["O", "1a", 0.5914, 0.6868, 0.4321], ["O", "1a", 0.5987, 0.6924, 0.9354], ["O", "1a", 0.6912, 0.3846, 0.541], ["O", "1a", 0.6982, 0.3781, 0.1764], ["O", "1a", 0.7858, 0.0676, 0.7757], ["O", "1a", 0.7995, 0.0592, 0.2827]], "relaxed_in": "r²SCAN+U (U = 2.7 eV on Mo)", "starting_structure": "a calculated one from the Alexandria database"}, "ground_state": {"method": "r²SCAN+U", "program": "dft", "energy_above_hull_meV_per_atom": 0, "magnetic_order": "antiferromagnetic"}, "notes_on_the_results": {"notes": ["It was stopped before it finished.", "The remaining notes are on the crystal's structure and ground state.", "The crystal's structure is within 0.1 Å of space group C2.", "The crystal's relaxation began in space group C2/m with 19 atoms in the primitive cell, and didn't keep that symmetry.", "A U works against bonds between atoms of Mo or W, and favours moments in their place. In this crystal, atoms of Mo or W have moments, and their polyhedra share edges or faces. Not all such neighbours really bond. But if these do, their moments, their couplings and the gap may be false, and a form with shorter bonds may be more stable. An oxide may also seem much more stable than it is: of 36 with such moments, the U lowered the energy above the hull in 28, and by over 100 meV per atom in 11."]}, "run_times": {"this_calculation": ["r²SCAN+U finite-difference Γ-point phonons with their ground state, unfinished (38 atoms, 32 k-points, spin-polarised): 5.7 h on 16 vCPUs (AMD EPYC)."]}}